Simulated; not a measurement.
{"series": "Rh(EtCp)(chd)* → Rh(chd)* + (EtCp)* (EtCp is ethylcyclopentadienyl, C7H9) (chd is 1,3-cyclohexadiene, C6H8), on the clean faces of conductors", "what_changes": "the face", "about": "These values are gathered from the members' own records, and the series may have further members that aren't given here. A pair of members is compared in the methods that have both. The methods disagree on it if two put it in opposite orders, each by more than any stated margin, and it's otherwise too close to tell if one is within that margin. Signs are counted likewise. A percentage is null where the mean size is within the margin. Agreement between methods doesn't show that they're right.", "quantities": [{"quantity": "the reaction's energy, in eV", "methods_and_checks": ["Plane-wave PAW DFT. rev-vdW-DF2 made the structures and vibrations, from starts that learned potentials proposed, and r²SCAN+rVV10, optB88-vdW and RPBE are single points on those structures. optB88-vdW is close kin to rev-vdW-DF2, so their agreement shows little, and RPBE has no dispersion, so it binds large fragments too weakly. A star marks what is adsorbed. Each fragment is alone in its cell on a clean face, where a film that grows is crowded and rough. Energies are electronic, with no zero-point energy unless they say so. Against 9 binding energies of H, O and small molecules on Ru, Rh and Ir, derived from measurements, the mean absolute error was 0.33 eV (29% of the mean size) in rev-vdW-DF2, 0.49 (43%) in r²SCAN+rVV10, 0.33 (29%) in optB88-vdW and 0.29 (25%) in RPBE. In rev-vdW-DF2, all of them were too strong. RPBE's error is mostly that of NH₃ and two alkanes, which it binds too weakly or not at all. In rev-vdW-DF2, 7 differences between them of over 0.2 eV (0.61 on average) were 25% off, and 100% had the right sign. So rev-vdW-DF2 missed our pass mark (0.2 eV and 25%, with differences under 50% off and 85% right in sign). Trends between faces are barely tested. No measured case had a halogen, a precursor or a large ligand, or was on Mo or a compound. In all 26 whole reactions that were checked against tabulated enthalpies (of metal halides, carbonyls and RuO₄), all four methods put the way from the gaseous precursor to the film too far uphill, by a mean 1.6 to 1.9 eV a molecule (47% to 57% of the mean size). Their spread doesn't show this error, and how it's shared among the steps is unknown."], "members": [{"member": "Rh(100)", "note": "Rh(EtCp)(chd)* is taken as it lands from the gas, with no full bond from its Rh to the slab. A form with one may be much lower, and may be the one in which it lands on another face.", "rev-vdW-DF2": -2.87, "r²SCAN+rVV10": -3.12, "optB88-vdW": -2.83, "RPBE": -2.03}, {"member": "Rh(111)", "note": "Rh(EtCp)(chd)* is taken as it lands from the gas, with no full bond from its Rh to the slab. A form with one may be much lower, and may be the one in which it lands on another face.", "rev-vdW-DF2": -2.06, "r²SCAN+rVV10": -2.21, "optB88-vdW": -2.06, "RPBE": -1.63}, {"member": "Rh(211)", "note": "Rh(EtCp)(chd)* has a ring that lies on the slab, and holds its Rh by only one carbon, so it's well on the way to splitting.", "rev-vdW-DF2": -1.62, "r²SCAN+rVV10": -1.68, "optB88-vdW": -1.65, "RPBE": -1.93}], "agreement": {"margin": 0.05, "all methods but RPBE": {"on_each_member's_sign": {"agree": 3, "disagree": 0}, "on_each_pair's_order": {"agree": 3, "disagree": 0}}, "all methods": {"on_each_member's_sign": {"agree": 3, "disagree": 0}, "on_each_pair's_order": {"agree": 2, "disagree": 1}}, "r²SCAN+rVV10 against rev-vdW-DF2": {"on_each_member's_sign": {"agree": 3, "disagree": 0}, "on_each_pair's_order": {"agree": 3, "disagree": 0}, "mean_difference": -0.153, "mean_absolute_difference_as_percent_of_the_mean_size": 7.0, "mean_absolute_difference_in_changes_between_members_as_percent_of_their_mean_size": 15.2}, "optB88-vdW against rev-vdW-DF2": {"on_each_member's_sign": {"agree": 3, "disagree": 0}, "on_each_pair's_order": {"agree": 3, "disagree": 0}, "mean_difference": 0.00333, "mean_absolute_difference_as_percent_of_the_mean_size": 1.1, "mean_absolute_difference_in_changes_between_members_as_percent_of_their_mean_size": 5.6}, "RPBE against rev-vdW-DF2": {"on_each_member's_sign": {"agree": 3, "disagree": 0}, "on_each_pair's_order": {"agree": 2, "disagree": 1}, "mean_difference": 0.32, "mean_absolute_difference_as_percent_of_the_mean_size": 24.1, "mean_absolute_difference_in_changes_between_members_as_percent_of_their_mean_size": 92.0}}}, {"quantity": "the barrier, as the rise from the reactants to the highest of them, the top and the products, in eV", "methods_and_checks": ["Plane-wave PAW DFT. rev-vdW-DF2 made the structures and vibrations, from starts that learned potentials proposed, and r²SCAN+rVV10, optB88-vdW and RPBE are single points on those structures. optB88-vdW is close kin to rev-vdW-DF2, so their agreement shows little, and RPBE has no dispersion, so it binds large fragments too weakly. A star marks what is adsorbed. Each fragment is alone in its cell on a clean face, where a film that grows is crowded and rough. Energies are electronic, with no zero-point energy unless they say so. Against 15 barriers of small molecules on Ru, Rh, Ir and NiAl, derived from measurements (three are those of functionals that match molecular beams, one of them RPBE), the mean absolute error was 0.41 eV (46% of the mean size) in rev-vdW-DF2, 0.50 (55%) in r²SCAN+rVV10, 0.35 (39%) in optB88-vdW and 0.16 (18%) in RPBE. On average rev-vdW-DF2 put the 7 from the gas 0.56 eV (77%) too low, the 5 splittings on the surface 0.29 eV (31%) too low and the 3 recombinations 0.28 eV (22%) too high. In rev-vdW-DF2, 29 differences between them of over 0.2 eV (0.87 on average) were 58% off, and 86% had the right sign. So rev-vdW-DF2 missed our pass mark (0.2 eV and 25%, with differences under 50% off and 85% right in sign). RPBE met it. Trends between faces are barely tested. No measured case had a halogen, a precursor or a large ligand, or was on Mo or a silicide. In all 26 whole reactions that were checked against tabulated enthalpies (of metal halides, carbonyls and RuO₄), all four methods put the way from the gaseous precursor to the film too far uphill, by a mean 1.6 to 1.9 eV a molecule (47% to 57% of the mean size). Their spread doesn't show this error, and how it's shared among the steps is unknown."], "members": [{"member": "Rh(100)", "note": "On the lowest proposed path DFT couldn't converge this step's saddle, so the barrier is only an estimate, which may be too high or too low. Rh(EtCp)(chd)* is taken as it lands from the gas, with no full bond from its Rh to the slab. A form with one may be much lower, and may be the one in which it lands on another face. ", "rev-vdW-DF2": 0.17, "r²SCAN+rVV10": 0.16, "optB88-vdW": 0.17, "RPBE": 0.23}, {"member": "Rh(111)", "note": "On the lowest proposed path DFT couldn't converge this step's saddle, so the barrier is only an estimate, which may be too high or too low. Rh(EtCp)(chd)* is taken as it lands from the gas, with no full bond from its Rh to the slab. A form with one may be much lower, and may be the one in which it lands on another face. ", "rev-vdW-DF2": 0.37, "r²SCAN+rVV10": 0.36, "optB88-vdW": 0.36, "RPBE": 0.64}, {"member": "Rh(211)", "note": "The saddle's mode hardly changes the reacting Rh–C distance, so it's mainly another motion, such as a turn, a slide or an approach to the slab. Rh(EtCp)(chd)* has a ring that lies on the slab, and holds its Rh by only one carbon, so it's well on the way to splitting.", "rev-vdW-DF2": 0.17, "r²SCAN+rVV10": 0.18, "optB88-vdW": 0.09, "RPBE": 0.08}], "agreement": {"margin": 0.05, "all methods but RPBE": {"on_each_member's_sign": {"agree": 3, "disagree": 0}, "on_each_pair's_order": {"agree": 2, "disagree": 0, "too_close_to_tell": 1}}, "all methods": {"on_each_member's_sign": {"agree": 3, "disagree": 0}, "on_each_pair's_order": {"agree": 2, "disagree": 0, "too_close_to_tell": 1}}, "r²SCAN+rVV10 against rev-vdW-DF2": {"on_each_member's_sign": {"agree": 3, "disagree": 0}, "on_each_pair's_order": {"agree": 2, "disagree": 0, "too_close_to_tell": 1}, "mean_difference": -0.00333, "mean_absolute_difference_as_percent_of_the_mean_size": 4.2, "mean_absolute_difference_in_changes_between_members_as_percent_of_their_mean_size": 10.0}, "optB88-vdW against rev-vdW-DF2": {"on_each_member's_sign": {"agree": 3, "disagree": 0}, "on_each_pair's_order": {"agree": 2, "disagree": 0, "too_close_to_tell": 1}, "mean_difference": -0.03, "mean_absolute_difference_as_percent_of_the_mean_size": 12.7, "mean_absolute_difference_in_changes_between_members_as_percent_of_their_mean_size": 40.0}, "RPBE against rev-vdW-DF2": {"on_each_member's_sign": {"agree": 3, "disagree": 0}, "on_each_pair's_order": {"agree": 2, "disagree": 0, "too_close_to_tell": 1}, "mean_difference": 0.08, "mean_absolute_difference_as_percent_of_the_mean_size": 59.2, "mean_absolute_difference_in_changes_between_members_as_percent_of_their_mean_size": 180.0}}}]}